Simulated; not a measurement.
{"formula": "RbLaW2O8", "space_group": "C2/m", "property": "point defect", "of": {"defect": "W vacancy", "site": ["W", "4i", 0.3024, 0, 0.0672]}, "method": {"name": "r²SCAN supercell at one k-point, searched from several starting structures in PBEsol, relaxed in VASP, given its energies by single points in our DFT code, corrected for its size, and set against HSE06's band edges", "program": "VASP 6.6.1 for the supercells' structures, with our DFT code for their energies, our DFT code for the band edges and the permittivity, our DFT code for the search for higher spins, and pydefect 0.10.1 for the correction", "known_error": "This sort of defect wasn't checked systematically, but donors' levels deeper than 0.1 eV were 0.4 eV from measured ones on average, and anion vacancies' 0.6 eV; formation energies were 0.5 eV off for Schottky and Frenkel pairs, nearly all in halides, and a like calculation of neutral oxygen vacancies was 0.8 eV off. All those tests but the oxygen vacancies' had VASP's energies for the supercells, and not our DFT code's. For those energies the cells weren't relaxed again in our DFT code, which would usually change the energies only slightly. A capture's relaxation and emission peak are more sensitive to that."}, "notes": ["The remaining notes are on the crystal's structure and ground state.", "In a wide-gap oxide of Ti, V, Nb, Ta, Mo or W, the gap in r²SCAN is typically 0 to 15% below the measured edge of absorption, by our tests."], "caution": "Some of these results are doubtful; see the notes after them.", "structure": {"cell": {"a": 10.39, "b": 10.941, "c": 7.682, "beta": 126.03}, "sites": [["Rb", "4i", 0.1853, 0, 0.5322], ["La", "4g", 0, 0.1973, 0], ["W", "4h", 0, 0.3369, 0.5], ["W", "4i", 0.3024, 0, 0.0672], ["O", "4i", 0.0836, 0, 0.9084], ["O", "4i", 0.4859, 0, 0.6547], ["O", "8j", 0.0438, 0.2389, 0.3571], ["O", "8j", 0.1667, 0.3745, 0.0519], ["O", "8j", 0.2154, 0.3743, 0.7307]], "relaxed_in": "r²SCAN", "starting_structure": "a measured one from the Crystallography Open Database"}, "values": {"host_band_gap_eV": 5.2, "stable_charges": null, "transition_levels": [{"charges": "+4/+3", "above_valence_band_eV": null, "below_conduction_band_eV": null}, {"charges": "+3/+2", "above_valence_band_eV": null, "below_conduction_band_eV": null}, {"charges": "+2/+1", "above_valence_band_eV": null, "below_conduction_band_eV": null}, {"charges": "+1/0", "above_valence_band_eV": null, "below_conduction_band_eV": null}, {"charges": "0/-1", "above_valence_band_eV": null, "below_conduction_band_eV": null}, {"charges": "-1/-3", "above_valence_band_eV": 3.04, "below_conduction_band_eV": 2.16}, {"charges": "-3/-4", "above_valence_band_eV": null, "below_conduction_band_eV": null}, {"charges": "-4/-6", "above_valence_band_eV": null, "below_conduction_band_eV": null}], "formation_energy_with_fermi_level_at_valence_band_top_eV": {"+4": null, "+3": 2.6, "+2": null, "+1": 3.91, "0": null, "-1": 8.11, "-2": 11.24, "-3": 14.19, "-4": null, "-5": 22.68, "-6": 26.4}, "formation_energy_with_fermi_level_in_mid_gap_eV": null, "growth_for_these_energies": {"favours_the_defect": "most", "chemical_potentials_from_elements_at_0_K_eV": {"W": -6.87}, "in_equilibrium_with": ["O₂ gas at 1000 K and 1 bar", "solid La₂WO₆ from the Materials Project", "solid Rb₂WO₄ from the Materials Project"]}, "opposite_growth": {"chemical_potentials_from_elements_at_0_K_eV": {"W": 0.0}, "in_equilibrium_with": ["elemental W"], "adds_to_formation_energy_eV": 6.87}, "unpaired_electrons": {"+4": 2, "+3": 1, "+2": null, "+1": 3, "0": 0, "-1": 1, "-3": 1, "-4": 0, "-6": 0}, "capture_of_a_carrier": {"charge_before": -3, "captures": "hole", "zero_phonon_line_eV": 2.95, "relaxation_energy_eV": 1.19, "mean_phonon_energy_meV": null, "huang_rhys_factor": null, "classical_barrier_to_nonradiative_capture_eV": null, "emission_peak_if_radiative_eV": 1.76, "emission_width_at_300_K_eV": 0.66}}, "ground_state": {"method": "r²SCAN", "program": "our DFT code", "energy_above_hull_meV_per_atom": 0, "magnetic_order": "none"}, "notes_on_the_results": {"notes": ["Charges from +4 to −6 were calculated, in a supercell of 96 atoms whose images lie 10.9 Å apart. There, at one mean-value k-point, away from Γ, VASP relaxed 95 defect structures with PBEsol, and then, with r²SCAN, the best at each charge that the defect held. A relaxation stops, often at its first step in the second functional, once it is predicted to gain under 4 meV more in the first or 8 meV in the second, and that gain is counted. One that runs out of steps may have up to 50 meV left. The size correction (after Kumagai and Oba) uses a static permittivity of 12.3 to 14.2 by axis. Of two sites it is on the one that is lowest at a charge of −6, by 1.10 eV in PBEsol. Its other charges were started only there, and on another site its levels may differ.", "Aligned by the mean electrostatic potential, HSE06's valence-band top lies 0.72 eV below r²SCAN's, and its conduction-band bottom 0.46 eV above r²SCAN's, whose gap is 4.01 eV with the supercell's settings. These values leave out spin–orbit coupling, which narrows the ground state's gap by 0.08 eV. Unless it is said below, a deep level stays put while those edges move, so its depth changes by that edge's shift.", "The formation energies and levels are from single points in our DFT code with r²SCAN, at the same k-point, on the structures that VASP relaxed: the perfect cell's and the defect's at charges of +4, +3, +2, +1, 0, −1, −2, −3, −4, −5 and −6. The elements' energies are our DFT code's too, as the chemical potentials are. The structures, the spins, the orbitals that decide which states count and the relaxation that follows a capture are VASP's. So are r²SCAN's own gap and band edges above, and the energy by which the perfect crystal traps a carrier, which therefore compares only roughly with the energies here.", "The level (−1/−3) takes more than one electron at once, but there the charge −2 lies 0.09 eV higher, so near that a negative U isn't shown.", "At a charge of −6, its 6 nearest O (at first 1.78 to 2.16 Å away) move about 0.35 Å outwards. At a charge of −3, with one unpaired electron and 93% of the atoms' spin on two O, one O atom nearby moves 2.4 Å, into the empty site, and then has 1 O at 1.37 Å. At a charge of −1, with one unpaired electron and 95% of the atoms' spin on three O, one O atom nearby moves 1.8 Å, into the empty site, and then has 2 O at 1.37 to 1.39 Å. At a charge of +1, with three unpaired electrons and 94% of the atoms' spin on four O, one O atom nearby moves 1.6 Å, and then has 1 O at 1.24 Å, while one other O atom moves 1.4 Å, and 4 atoms have between them formed 2 O–O bonds of 1.24 to 1.32 Å. At a charge of +3, with one unpaired electron and 72% of the atoms' spin on two O, one O atom nearby moves 2.2 Å, into the empty site, and then has 1 O at 1.24 Å, and 6 atoms have between them formed 3 O–O bonds of 1.24 to 1.47 Å.", "At a charge of −4 it or the atoms near it can rearrange, but the best such structure that was found seems to miss being stable by 0.10 eV (which isn't settled) where it comes nearest: one O atom nearby moves 1.0 Å, and then has 1 O at 1.46 Å, while one other O atom moves 0.9 Å.", "Where a closed shell's last filled and first empty orbitals lay close in energy and were at least partly localised, our DFT code relaxed it in r²SCAN both without spin and as a triplet. For the charge of +4, where they lay 0.41 eV apart, the triplet was then relaxed in VASP too, and there it lies 0.64 eV lower than the closed shell, and so takes its place. For the charge of +2, where they lay 0.58 eV apart, the triplet was then relaxed in VASP too, and there it lies 0.07 eV lower than the closed shell, and so takes its place. So the spin at +2 is unsure in r²SCAN. No state with opposed spins and no net moment was sought.", "At a charge of −3 the defect can capture a hole from the valence-band top, which frees 2.95 eV. The atoms then move, and give 1.19 eV to phonons, so the emission peaks at 1.76 eV. Of that relaxation, 0.26 eV is the correction for the cell's size, mostly for the ions' polarisation beyond it. The motion and its forces are only those within the cell. By the forces that set off that motion, the phonons' mean energy is 48 meV, and so the Huang–Rhys factor is 25. That makes the band 0.56 eV wide at half its height in the cold, and 0.66 eV at 300 K. The two states' parabolas cross 0.65 eV up, which is the classical barrier to capture without light. Any error in HSE06's gap passes into these energies. This capture is at the level (−2/−3), 2.95 eV above the valence-band top and 2.24 eV below the conduction-band bottom. That isn't among the levels above, since the state at a charge of −2 seems to miss being stable by 0.09 eV (which isn't settled) where it comes nearest. In that state, with two unpaired electrons and 82% of the atoms' spin on two O, one O atom nearby moves 1.7 Å, into the empty site, and then has 1 O at 1.28 Å. The atoms' path between the two charges isn't known, so the phonons' energy, the Huang–Rhys factor and the barrier can't be trusted. The hole is taken from its band's edge, though by this method it first traps itself in this crystal, by 0.74 eV, which would lower the zero-phonon line by as much. In our tests in GaN, this method's emission peaks were 0.15 to 0.9 eV too low.", "At a charge of +4 and −2 at least one starting structure didn't settle, or rearranged the whole cell, and is left out. At a charge of −4 or above, the vacancy's holes can bond the anions around it in many ways. So further starting structures brought those anions together, or moved one towards the empty site. The most promising new structures, if any, were also relaxed in r²SCAN, and count where it finds them clearly lower. A still lower one isn't ruled out. At a charge of −6 the correction for the cell's size is 4.5 eV. It takes the charge as a point, and hasn't been tested here at so high a charge, so what rests on that state is less sure than usual.", "This method gives each carrier all of its band edge's move from r²SCAN to HSE06, or none of it, though a carrier may really take a part. Carriers that several atoms near the defect share are given none, which may leave the calculated state too low at a charge of +4, +3, +2 and +1. So the energy at a charge of +4 turns on that, and isn't settled. That leaves the list of stable charges and the level (+4/+3) unsettled.", "The state at a charge of +2 came out unstable beside a stable one with an odd electron, from whose structure it wasn't started. So a lower form or spin of it may have been missed, and its energy and levels aren't settled. The closed shell at a charge of 0 came out unstable beside a stable open one, from whose structure it wasn't started. So a lower form or spin of it may have been missed, and its energy and levels aren't settled. The closed shell at a charge of −4 came out unstable beside a stable open one, from whose structure it wasn't started. So a lower form or spin of it may have been missed, and its energy and levels aren't settled. That charge may be the lowest in mid-gap, so the energy there isn't settled. With the Fermi level at the conduction-band bottom, La on W's site and a distant vacancy of La together seem to cost less, so there this vacancy may turn into such a pair.", "These numbers aren't settled, and are only for information. The charges that came out stable are +4, +3, +1, −1, −3 and −6. With the Fermi level at the valence-band top, the formation energy came out at 2.02 eV at a charge of +4, 3.62 eV at +2, 6.34 eV at 0 and 18.36 eV at −4. Counted from the valence-band top, the runs put the level (+4/+3) at 0.58 eV, the level (+3/+1) at 0.66 eV, the level (+1/−1) at 2.10 eV and the level (−3/−6) at 4.07 eV. In mid-gap the formation energy came out at 5.51 eV.", "O₂ is taken as no richer than at 1000 K and 1 bar, and all else is at 0 K. With the Fermi level less than 0.80 eV below the conduction-band bottom its energy is below zero, so it would form until it had pushed the Fermi level back.", "The size correction reaches 4.5 eV, so the energy at a charge of −4, −5 and −6 is less sure. By this method, the last hole at a charge of +4 is bound hardly more deeply, if at all, than one that traps itself in the perfect crystal, which gains 0.74 eV with its self-interaction avoided. So it may belong or pass to the host, and that charge may not be stable. Its structure at a charge of +4, +2 and 0 isn't described here, and may differ by bonds that are broken or made. Each charge's spin was chosen at a k-point that splits degenerate levels, and in PBEsol unless another came close there or a triplet was run as above, so a higher one may be the true one. Only the nearest neighbours are listed, so longer bonds may be left out. In such a compound of W, HSE06's gap may be too wide as well as too narrow, and the levels' depths err with it. The edges' error also passes into the formation energies of charged states, and of those with a shallow or localised carrier.", "Another form of this crystal is 2 meV per atom lower, so this one may be unstable to a distortion that this supercell can't hold."]}, "run_times": {"this_property": ["Our DFT code, r²SCAN single point (24 atoms, 3×3×3 k-mesh): 12 s on 4 vCPUs (Intel Xeon 6975P-C).", "Our DFT code, HSE06 single point with band energies (24 atoms, 16 k-points, bands at 4 k-points): 57 s on 16 vCPUs (AMD EPYC).", "Our DFT code, r²SCAN single point with band energies (24 atoms, 60 k-points, bands at 4 k-points): 9 s on 16 vCPUs (Intel Xeon).", "Our DFT code, r²SCAN DFPT Γ-point phonons, permittivity and Born charges with their ground state (24 atoms, 3×3×3 k-mesh, further k-points of its own for the field's response): 6 s on one H100 GPU.", "pydefect, finite-size charge corrections, 103 runs: 2 to 4 s each on 4 vCPUs, summing to 4.1 min.", "Our DFT code, r²SCAN relaxation of a supercell's atoms, to compare its spins, 4 runs (95 atoms, 1 k-point): from 3.1 min (6 steps) to 25 min (spin-polarised, 8 steps) on 4 vCPUs (Intel Xeon), summing to 54 min.", "Our DFT code, r²SCAN single point, 12 runs (1 k-point): from 44 s (95 atoms) to 2.4 min (95 atoms, spin-polarised, charged cell) on 4 vCPUs (Intel Xeon), summing to 17 min.", "Its runs, timed or not, include those on the perfect crystal, and any on an element, but not those behind its hull of competing phases."]}}